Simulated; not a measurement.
{"formula": "LiPbBrF2", "space_group": "Cmcm", "property": "refractive index and optical absorption", "method": {"name": "r²SCAN by independent particles, moved to HSE06's gap, without excitons, local fields, phonons or spin–orbit coupling", "program": "dft", "known_error": "In our tests on 54 crystals with direct gaps over 1.2 eV, it missed the refractive index measured below the gap by 3% on average, while Abbe numbers were about a quarter too high, and absorption near the edge was often only half the measured."}, "notes": ["If p, d or f levels of Pb form a band edge, spin–orbit coupling mixes them, which can brighten a weak or forbidden transition, though not one that parity forbids.", "The onsets share the error of HSE06's gap. In our tests on ten halides of Tl or Pb, HSE06 without spin–orbit coupling missed the measured gap by 0.3 eV on average, either way.", "In our tests on five halides of Tl or Pb, HSE06's gap with the coupling was 0.4 to 1.0 eV narrower than the measured one.", "Coordinates of k are in the reciprocal axes of the conventional cell.", "The remaining notes are on the crystal's structure and ground state.", "Without spin–orbit coupling, the gap in r²SCAN of a halide of Tl or Pb is typically about 10% too narrow.", "With spin–orbit coupling a gap in r²SCAN is usually too narrow, so it needn't be nearer the real one than the gap without."], "caution": "Some of these results are doubtful; see the notes after them.", "values": {"refractive_index_at_long_wavelengths": 1.91, "electronic_permittivity": 3.63, "refractive_index_at_589_nm": 1.96, "refractive_index_at_589_nm_by_polarisation": {"along a": 2.0, "along b": 1.89, "along c": 1.98}, "birefringence_at_long_wavelengths": 0.086, "birefringence_at_589_nm": 0.102, "abbe_number": 24, "onset_of_direct_absorption_at_1_per_μm_eV": 5.25, "onset_above_band_gap_eV": 0.42, "onset_of_direct_absorption_at_10_per_μm_eV": 5.44, "direct_absorption_at_589_nm_per_μm": 0, "efficiency_of_an_ideal_solar_cell_0.5_μm_thick_by_direct_absorption_percent": 0.0}, "structure": {"cell": {"a": 5.602, "b": 12.415, "c": 5.464}, "sites": [["Li", "4c", 0, 0.023, 0.25], ["Pb", "4c", 0, 0.3822, 0.25], ["Br", "4c", 0, 0.7554, 0.25], ["F", "8e", 0.2387, 0, 0]], "relaxed_in": "r²SCAN", "starting_structure": "a calculated one from the Open Quantum Materials Database"}, "ground_state": {"method": "r²SCAN", "program": "dft", "energy_above_hull_meV_per_atom": 57, "magnetic_order": "none"}, "notes_on_the_results": {"notes": ["Every transition is moved up by 0.59 eV, which makes the least direct gap 5.17 eV, as in HSE06. The band gap in HSE06 is 4.83 eV, and without phonons nothing is absorbed between the two.", "The transition across r²SCAN's least direct gap, at the zone-boundary point k = (0, 1, 0), is forbidden or nearly so: its Kane energy 2|p|²/m is under 0.01 eV. The first transition at that point whose mean Kane energy is 1 eV or more lies 0.89 eV higher.", "The polarisations' onsets lie close together: their spread, from where one reaches 1 per μm to where all do, is 0.06 eV.", "Up to 12 eV, the mean ε₂, smoothed by 0.1 eV, has peaks of 7.6 at 5.7 eV, 7.5 at 7.0 eV, 2.5 at 9.0 eV and 2.8 at 10.5 eV.", "Spin–orbit coupling, which is left out, narrows the least direct gap by 0.63 eV, and may move the onsets by as much."]}, "run_times": {"this_property": ["HSE06 single point with band energies (10 atoms, 36 k-points, bands at 6 k-points): 14 s on 16 vCPUs (Intel Xeon).", "r²SCAN single point with independent-particle optics (10 atoms, 96 k-points, 48-point k-mesh for the optics, 76 bands, k·p interpolation between the k-points): 53 s on 4 vCPUs (Intel Xeon).", "r²SCAN single point with independent-particle optics (10 atoms, 96 k-points, 1 k-point for the optics, 23 empty bands): 15 s on 4 vCPUs (Intel Xeon).", "Together these used 8.3 vCPU-minutes."]}}